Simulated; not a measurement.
{"formula": "Ti3InN", "space_group": "Pm-3m", "property": "pair of antisites", "of": {"defect": "In and Ti on each other's sites", "charge": 0}, "method": {"name": "r²SCAN supercell, relaxed in a fixed cell", "program": "dft", "known_error": "It wasn't checked against measurement; in seven tests a larger cell changed it by up to 0.34 eV, and may change it by more where the two atoms aren't neighbours or leave their sites."}, "notes": ["Two nearby atoms of unlike elements, from among In and Ti, were exchanged in an antiferromagnetic supercell of 60 atoms that repeats every 9.5 Å, and all atoms were relaxed in the fixed cell.", "The remaining notes are on the crystal's structure and ground state.", "A real form can lie above another if it is made at high pressure or temperature. DFT can also misrank two forms, as r²SCAN puts rutile above anatase, and hcp Co above bcc."], "caution": "The crystal's structure or ground state is in some doubt; see the notes after the results.", "values": {"energy_to_exchange_two_nearby_atoms_eV": 3.27}, "structure": {"cell": {"a": 4.194}, "sites": [["Ti", "3c", 0, 0.5, 0.5], ["In", "1a", 0, 0, 0], ["N", "1b", 0.5, 0.5, 0.5]], "relaxed_in": "r²SCAN", "starting_structure": "a calculated one from the Materials Project"}, "ground_state": {"method": "r²SCAN", "program": "dft", "energy_above_hull_meV_per_atom": 28, "magnetic_order": "antiferromagnetic"}, "notes_on_the_results": {"notes": ["The cheapest pair is In–Ti (2.94 Å), whose exchange takes 3.27 eV.", "The mean distance to the atoms that were nearest to each site goes from 2.97 to 2.91 Å with Ti on In's site (11 Ti and 1 In, which end at 2.83 to 3.00 Å) and from 2.13 to 2.35 Å with In on Ti's site (2 N).", "The exchanged atoms' moments: Ti −0.1 μB, against −0.3 on its own site. Each is counted in a sphere whose size follows the atom's shortest bond, so part of a change can come from that. It has a net moment of 3.70 μB.", "A learned potential (PET-OMat) gave DFT its first guesses, and found no other low minimum by pushing the atoms around this pair, leaving aside any in which it goes back. Also relaxed: In–Ti (2.95 Å), 0.02 eV higher; In–Ti (3.01 Å), 0.25 eV higher. Part of that comparison is only on the relaxation's coarser k-points.", "The remaining notes are on the crystal's structure and ground state.", "The crystal lies 28 meV per atom above another structure of this formula, one from OQMD in space group Cmcm.", "DFT often gives a metal weak moments that the real one lacks, so this one's may not be real.", "In its magnetic order, a distortion strains the crystal by up to 2.8% and shifts atoms by up to 0.02 Å, which is averaged out in the structure that is given."]}, "run_times": {"this_property": ["The learned potential PET-OMat, relaxations of a supercell with an antisite pair (60 atoms, 3 defect positions): 27 s on 16 vCPUs (AMD EPYC).", "r²SCAN relaxation in a fixed cell, 4 runs (60 atoms, 3×3×3 k-mesh, spin-polarised, 5 steps): 4.1 to 5.4 min each on 16 vCPUs (AMD EPYC), summing to 18 min.", "r²SCAN single point, 7 runs (spin-polarised): from 79 s (10 atoms, 960 k-points) to 5.3 min (60 atoms, 3×3×3 k-mesh) on 16 vCPUs (AMD EPYC), summing to 23 min.", "r²SCAN single point (10 atoms, 162 k-points, spin-polarised): 32 s on 4 vCPUs (AMD EPYC).", "r²SCAN single point, 2 runs (60 atoms, 160 k-points, spin-polarised): 7.8 to 12 min each on 32 vCPUs (AMD EPYC).", "Together these used 22 vCPU-hours.", "Its runs, timed or not, include those on the perfect crystal."]}}